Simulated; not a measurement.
{"formula": "C12H10N2S2", "space_group": "P2_1", "property": "electric field gradients and quadrupole couplings", "method": {"name": "r²SCAN+rVV10", "program": "dft", "known_error": "In our tests on 74 crystals, 83 quadrupole couplings of various elements lay typically 10% from the measured ones, and within 25% four times in five, though small ones can be far off."}, "notes": ["The gradients are for atoms at rest. Vzz is the tensor's principal value of largest size. A coupling is the size of eQVzz/h, for the isotope's tabulated quadrupole moment Q (Stone, IAEA, INDC(NDS)-0833, 2021). A site's number counts its element's sites in the structure's order.", "Our tests had no ²H, and no ¹⁴N in a molecule. Where water or a CH₃, NH₃ or NH₄ group turns, a measured coupling is an average, and can be far smaller.", "The remaining notes are on the crystal's structure and ground state.", "In a crystal of molecules, the gap in r²SCAN+rVV10 was typically 35 to 45% narrower than by G₀W₀ in our tests."], "values": {"sites": {"C1": {"Vzz_1e21_V_per_m2": 2.69, "asymmetry": 0.3}, "C2": {"Vzz_1e21_V_per_m2": 2.11, "asymmetry": 0.26}, "C3": {"Vzz_1e21_V_per_m2": -2.03, "asymmetry": 0.56}, "C4": {"Vzz_1e21_V_per_m2": -2.33, "asymmetry": 0.19}, "C5": {"Vzz_1e21_V_per_m2": 2.62, "asymmetry": 0.32}, "C6": {"Vzz_1e21_V_per_m2": 2.25, "asymmetry": 0.35}, "C7": {"Vzz_1e21_V_per_m2": 2.24, "asymmetry": 0.17}, "C8": {"Vzz_1e21_V_per_m2": -1.93, "asymmetry": 0.63}, "C9": {"Vzz_1e21_V_per_m2": 2.53, "asymmetry": 0.19}, "C10": {"Vzz_1e21_V_per_m2": 2.21, "asymmetry": 0.18}, "C11": {"Vzz_1e21_V_per_m2": 2.11, "asymmetry": 0.15}, "C12": {"Vzz_1e21_V_per_m2": -2.83, "asymmetry": 0.2}, "H1": {"Vzz_1e21_V_per_m2": 2.74, "asymmetry": 0.04, "isotope": "2H", "quadrupole_coupling_size_MHz": 0.19, "highest_NQR_line_MHz": 0.144}, "H2": {"Vzz_1e21_V_per_m2": 2.96, "asymmetry": 0.06, "isotope": "2H", "quadrupole_coupling_size_MHz": 0.205, "highest_NQR_line_MHz": 0.156}, "H3": {"Vzz_1e21_V_per_m2": 2.95, "asymmetry": 0.07, "isotope": "2H", "quadrupole_coupling_size_MHz": 0.204, "highest_NQR_line_MHz": 0.156}, "H4": {"Vzz_1e21_V_per_m2": 2.62, "asymmetry": 0.03, "isotope": "2H", "quadrupole_coupling_size_MHz": 0.181, "highest_NQR_line_MHz": 0.137}, "H5": {"Vzz_1e21_V_per_m2": 2.63, "asymmetry": 0.05, "isotope": "2H", "quadrupole_coupling_size_MHz": 0.182, "highest_NQR_line_MHz": 0.138}, "H6": {"Vzz_1e21_V_per_m2": 2.69, "asymmetry": 0.05, "isotope": "2H", "quadrupole_coupling_size_MHz": 0.186, "highest_NQR_line_MHz": 0.142}, "H7": {"Vzz_1e21_V_per_m2": 2.92, "asymmetry": 0.05, "isotope": "2H", "quadrupole_coupling_size_MHz": 0.202, "highest_NQR_line_MHz": 0.154}, "H8": {"Vzz_1e21_V_per_m2": 2.67, "asymmetry": 0.07, "isotope": "2H", "quadrupole_coupling_size_MHz": 0.185, "highest_NQR_line_MHz": 0.142}, "H9": {"Vzz_1e21_V_per_m2": 2.94, "asymmetry": 0.06, "isotope": "2H", "quadrupole_coupling_size_MHz": 0.203, "highest_NQR_line_MHz": 0.155}, "H10": {"Vzz_1e21_V_per_m2": 2.92, "asymmetry": 0.06, "isotope": "2H", "quadrupole_coupling_size_MHz": 0.202, "highest_NQR_line_MHz": 0.154}, "N1": {"Vzz_1e21_V_per_m2": -8.4, "asymmetry": 0.25, "Vzz_axis": "at 55° to its shortest bond (to C)", "isotope": "14N", "quadrupole_coupling_size_MHz": 4.15, "highest_NQR_line_MHz": 3.37}, "N2": {"Vzz_1e21_V_per_m2": -8.67, "asymmetry": 0.27, "Vzz_axis": "at 54° to its shortest bond (to C)", "isotope": "14N", "quadrupole_coupling_size_MHz": 4.28, "highest_NQR_line_MHz": 3.5}, "S1": {"Vzz_1e21_V_per_m2": 16.1, "asymmetry": 0.47, "isotope": "33S", "quadrupole_coupling_size_MHz": 27.0, "highest_NQR_line_MHz": 14.0}, "S2": {"Vzz_1e21_V_per_m2": 15.8, "asymmetry": 0.44, "isotope": "33S", "quadrupole_coupling_size_MHz": 26.6, "highest_NQR_line_MHz": 13.7}}}, "structure": {"cell": {"a": 5.431, "b": 7.451, "c": 13.935, "beta": 97.55}, "sites": [["C", "2a", 0.0211, 0, 0.2273], ["C", "2a", 0.0527, 0.8991, 0.0452], ["C", "2a", 0.0927, 0.9795, 0.3311], ["C", "2a", 0.1242, 0.8527, 0.4964], ["C", "2a", 0.1741, 0.1082, 0.1662], ["C", "2a", 0.1984, 0.4056, 0.9184], ["C", "2a", 0.2095, 0.3973, 0.2656], ["C", "2a", 0.2876, 0.2761, 0.2011], ["C", "2a", 0.3069, 0.0302, 0.3893], ["C", "2a", 0.3247, 0.9579, 0.4837], ["C", "2a", 0.3561, 0.5542, 0.2754], ["C", "2a", 0.4545, 0.0504, 0.7807], ["H", "2a", 0.0322, 0.899, 0.9662], ["H", "2a", 0.0491, 0.375, 0.3026], ["H", "2a", 0.0887, 0.7807, 0.5605], ["H", "2a", 0.1517, 0.775, 0.0699], ["H", "2a", 0.3015, 0.5259, 0.9461], ["H", "2a", 0.3115, 0.2896, 0.9438], ["H", "2a", 0.3251, 0.6661, 0.3219], ["H", "2a", 0.3163, 0.1536, 0.786], ["H", "2a", 0.4491, 0.1125, 0.3641], ["H", "2a", 0.4789, 0.9816, 0.5397], ["N", "2a", 0.1624, 0.4066, 0.8134], ["N", "2a", 0.1993, 0.0546, 0.0803], ["S", "2a", 0.0861, 0.3403, 0.6059], ["S", "2a", 0.4586, 0.8583, 0.8474]], "relaxed_in": "r²SCAN+rVV10", "starting_structure": "a measured one from the Crystallography Open Database"}, "ground_state": {"method": "r²SCAN+rVV10", "program": "dft", "energy_above_hull_meV_per_atom": 268, "magnetic_order": "none"}, "notes_on_the_results": {"notes": ["By Löwdin's projections, N1's p orbital along the axis of Vzz holds 1.57 electrons, and the two across it 1.15 each on average; N2's p orbital along the axis of Vzz holds 1.58 electrons, and the two across it 1.14 each on average. These counts move charge from anions to cations, so they compare only between sites with like neighbours, and to about 0.03 electron. In our tests such counts followed large changes of a gradient, but not always those of about 10%."]}, "run_times": {"this_property": ["r²SCAN+rVV10 single point with electric field gradients (52 atoms, 72 k-points): 24 s on 16 vCPUs (AMD EPYC).", "r²SCAN+rVV10 single point (52 atoms, 72 k-points): 37 s on 16 vCPUs (AMD EPYC).", "Together these used 16 vCPU-minutes."]}}